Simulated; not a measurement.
{"subject": "Diffusion of Mg along the coincidence interface of Mo(110) with Ta-terminated WC-type TaN(0001)", "series": ["Solutes and the host's own atoms diffusing along the coincidence interface of Mo(110) with Ta-terminated WC-type TaN(0001), in which the moving element changes", "Diffusion of Mg along interfaces of Mo (bcc), in which the liner or cap changes"], "method": "Plane-wave PAW r²SCAN, at a cutoff of 510 eV, with no spin–orbit coupling, zero-point energy, tunnelling or entropy. The periodic cell has 188 sites and one defect, 7.7 Å from its images. Its size is fixed, as are the atoms at its second interface, 13.5 Å away through the Mo and 11.1 Å on the other side. The perfect crystal's cell has 128 sites, and meshes that are about as dense. A learned potential proposed the defect's forms and the hops between them, some of several atoms at once, from 4.5 Å into the Mo, where heights are negative, to 1.0 Å beyond the interface. The guest wasn't tried on the sites of the TaN or inside that, where it may lie lower. An optimiser of ours then relaxed on r²SCAN's forces the forms that might be lowest, and the forms and saddles of the lowest routes, aiming at 0.03 eV/Å, on 3 k-points and with a Gaussian smearing of 0.25 eV. Those runs had no spin. It passed by those of the host's hops that the potential, corrected by the case's DFT results, put about 0.3 eV or more under their route's top. Hops in which atoms pass from site to site in a ring round the cell were left out. Each relaxed hop was traced from end to end, in steps that move no atom by more than about 1 Å, so a short one may have no points but its ends and its top. No frequencies were calculated. Each energy is a single point on 23 k-points, with a search for lower electronic states, extrapolated from a smearing of 0.15 eV. There the program solves a few k-points and interpolates to the rest, and the search's trials take a coarser mesh. The other methods are such single points on r²SCAN's deciding structures, on 23 k-points, scaled to their own volume of Mo: PBEsol (480 eV, lengths × 0.9932) and RPBE (480 eV, lengths × 1.008). Lengths, charges and moments are r²SCAN's. A route is a chain of hops that carries Mg on without end, at least partly along the named direction, and its migration barrier is its highest point over that defect's lowest form. A guest and its vacancy or extra atom travel together, within about half the cell's width, so routes on which they part are left out. Each activation energy counts from the lowest state in its own cell, so where the interface binds the mover it can have a higher one than the crystal and still carry more. An activation energy adds the cost of forming that defect from the lowest state of Mg in the same cell, with the host's atoms taken from or given to the perfect crystal.", "known_errors": "In random cases without a gap, a second search, twice as hard and on another potential, changed the easiest direction's value by 0.03 eV on average (2% of the mean value), and by over 0.1 eV in 4 of 32, and the other direction's by 0.02 eV on average (1% of the mean value), and by over 0.1 eV in 3 of 32. In tests, mostly of metals' grain boundaries, a new search in a cell of about twice the area changed the easiest direction's value by 0.15 eV on average (8% of the mean value), and by over 0.1 eV in 7 of 12, and the other direction's by 0.13 eV on average (6% of the mean value), and by over 0.1 eV in 3 of 11. One ordered boundary or interface at 0 K isn't a real one, which is more disordered and has many routes.", "lab_check": "This sort missed its lab check, of activation energies along wires' interfaces. Differences between liners or caps were off by 0.39 eV, or 128% of their measured size. Real liners and caps are often amorphous, and ours are crystals.", "clean_interface": {"method": "r²SCAN", "surface_cells_of_wire_and_partner": [15, 14], "angle_between_their_shortest_lattice_vectors_deg": 0.4, "wire_strain_percent": 0, "partner_principal_strains_percent": [1.4, -0.7], "wire_thickness_A": 13.5, "partner_thickness_A": 11.0, "wire_atoms_in_a_full_layer": 15, "wire_atoms_added_at_the_interface": 0, "wires_outer_layers": [{"atoms": 15, "spacing_from_the_partners_first_layer_A": 2.37}], "pairs_across_the_interface": {"Mo-N": {"shortest_A": 3.87}, "Mo-Ta": {"shortest_A": 2.72, "within_3.89_A": {"pairs_per_nm2": 53.2, "mean_A": 3.09}}}, "work_of_separation_J_m2": 5.8, "work_of_parting_one_layer_within_the_wire_J_m2": 6.04, "found_by": "learned potentials' searches over translations and the number of the wire's atoms, with the lowest forms relaxed in r²SCAN. The orientation and termination were chosen, and the interface was kept sharp."}, "in_the_perfect_crystal": [{"defect": "Mg on a site", "searched": {"PET-MAD": {"starts": 5, "forms": 1}, "r²SCAN": {"forms": 1}}, "forms": [{"form": "A", "Mg": {"neighbours_A": {"Mo": [2.78, 2.78, 2.78, 2.78, 2.78, 2.78, 2.78, 2.78, 3.12, 3.12, 3.12, 3.12, 3.12, 3.12]}, "next_atom_beyond_those_A": 4.46, "Voronoi_volume_A3": 16.1, "from_the_nearest_Mo_site_A": 0.0, "Bader_charge_e": 1.57}, "over_the_lowest_form_eV": {"r²SCAN": 0.0}}], "lowest_form_over_the_lowest_state_of_Mg_here_eV": {"r²SCAN": 0.0, "PBEsol": 0.0, "RPBE": 0.0}}, {"defect": "Mg in place of Mo, with one Mo vacancy", "searched": {"PET-MAD": {"starts": 25, "forms": 6, "paths": 12}, "r²SCAN": {"forms": 2, "paths": 2}}, "forms": [{"form": "A", "Mg": {"neighbours_A": {"Mo": [2.75, 2.75, 2.75, 2.82, 2.82, 2.82, 2.93, 3.03, 3.03, 3.03, 3.22, 3.22, 3.22]}, "next_atom_beyond_those_A": 4.27, "Voronoi_volume_A3": 18.2, "from_the_nearest_Mo_site_A": 0.19, "Bader_charge_e": 1.55}, "emptiest_Mo_site_before_it_was_emptied": {"neighbours_A": {"Mo": [2.73, 2.73, 2.73, 2.73, 2.73, 2.73, 2.73, 2.73, 3.15, 3.15, 3.15, 3.15, 3.15, 3.15]}, "next_atom_beyond_those_A": 4.46, "Voronoi_volume_A3": 15.6}, "nearest_atom_to_that_site_now_A": 2.54, "Mg_to_that_A": 2.54, "over_the_lowest_form_eV": {"r²SCAN": 0.0}}, {"form": "B", "Mg": {"neighbours_A": {"Mo": [2.78, 2.78, 2.78, 2.78, 2.78, 2.78, 2.78, 2.78, 3.11, 3.11, 3.11, 3.12, 3.13, 3.13]}, "next_atom_beyond_those_A": 4.45, "Voronoi_volume_A3": 16.2, "from_the_nearest_Mo_site_A": 0.01, "Bader_charge_e": 1.57}, "emptiest_Mo_site_before_it_was_emptied": {"neighbours_A": {"Mo": [2.73, 2.73, 2.73, 2.73, 2.73, 2.73, 2.73, 2.73, 3.15, 3.15, 3.15, 3.15, 3.15, 3.15]}, "next_atom_beyond_those_A": 4.46, "Voronoi_volume_A3": 15.6}, "nearest_atom_to_that_site_now_A": 2.68, "Mg_to_that_A": 4.45, "over_the_lowest_form_eV": {"r²SCAN": 0.2}}], "lowest_form_over_the_lowest_state_of_Mg_here_eV": {"r²SCAN": 2.92, "PBEsol": 2.84, "RPBE": 2.62}, "main_hops": [{"hop": 1, "between_forms": ["A", "A"], "atoms_that_move_A": [["Mg", 2.35]], "Mg_at_the_top": {"neighbours_A": {"Mo": [2.71, 2.71, 2.71, 2.71, 2.71, 2.71]}, "next_atom_beyond_those_A": 3.38, "Voronoi_volume_A3": 19.9, "Bader_charge_e": 1.54}, "top_over_its_two_ends_eV": {"r²SCAN": [0.64, 0.64]}, "top_over_the_lowest_form_eV": {"r²SCAN": 0.64}}, {"hop": 2, "between_forms": ["A", "B"], "atoms_that_move_A": [["Mo", 2.66]], "Mo_at_the_top": {"neighbours_A": {"Mo": [2.65, 2.66, 2.66, 2.69, 2.69, 2.7]}, "next_atom_beyond_those_A": 3.14, "Voronoi_volume_A3": 19.2, "Bader_charge_e": 0.04}, "top_over_its_two_ends_eV": {"r²SCAN": [1.4, 1.2]}, "top_over_the_lowest_form_eV": {"r²SCAN": 1.4}}], "lowest_route_in_any_direction": {"hops_in_a_repeat": 7, "repeat_A": 2.74, "highest_hop": 2, "migration_barrier_eV": {"r²SCAN": 1.4, "PBEsol": 1.31, "RPBE": 1.25}}}, {"defect": "Mg as an interstitial, or on a site beside an interstitial Mo atom", "not_calculated": "The learned potential put this defect's forms, and any routes that it found, over 1 eV above another's."}], "at_the_interface": [{"defect": "Mg on a site", "searched": {"PET-MAD": {"starts": 46, "forms": 30}, "r²SCAN": {"forms": 6}}, "forms": [{"form": "A", "Mg": {"height_A": -1.21, "neighbours_A": {"Mo": [2.73, 2.74, 2.75, 2.75, 2.82, 2.84, 3.1, 3.11, 3.12, 3.23], "Ta": [2.78, 3.02, 3.08]}, "next_atom_beyond_those_A": 3.94, "Voronoi_volume_A3": 16.8, "from_the_nearest_Mo_site_A": 0.07, "Bader_charge_e": 1.55}, "over_the_lowest_form_eV": {"r²SCAN": 0.0}}, {"form": "B", "Mg": {"height_A": -1.21, "neighbours_A": {"Mo": [2.73, 2.74, 2.74, 2.76, 2.82, 2.84, 3.1, 3.1, 3.11, 3.22], "Ta": [2.78, 3.02, 3.07]}, "next_atom_beyond_those_A": 4.04, "Voronoi_volume_A3": 16.7, "from_the_nearest_Mo_site_A": 0.06, "Bader_charge_e": 1.55}, "over_the_lowest_form_eV": {"r²SCAN": 0.01}}, {"form": "C", "Mg": {"height_A": -1.21, "neighbours_A": {"Mo": [2.74, 2.74, 2.75, 2.75, 2.83, 2.83, 3.1, 3.11, 3.14, 3.23], "Ta": [2.79, 2.97, 3.15]}, "next_atom_beyond_those_A": 3.83, "Voronoi_volume_A3": 16.8, "from_the_nearest_Mo_site_A": 0.16, "Bader_charge_e": 1.55}, "over_the_lowest_form_eV": {"r²SCAN": 0.07}}], "lowest_form_over_the_lowest_state_of_Mg_here_eV": {"r²SCAN": 0.0, "PBEsol": 0.0, "RPBE": 0.0}}, {"defect": "Mg in place of Mo, with one Mo vacancy", "searched": {"PET-MAD": {"starts": 332, "forms": 336, "paths": 958}, "r²SCAN": {"forms": 76, "paths": 47, "further_tops_looked_at": 41}}, "forms": [{"form": "A", "Mg": {"height_A": -1.19, "neighbours_A": {"Mo": [2.72, 2.76, 2.83, 2.86, 2.98, 2.99, 3.07, 3.26, 3.39], "Ta": [2.77, 2.91, 3.26]}, "next_atom_beyond_those_A": 3.61, "Voronoi_volume_A3": 19.2, "from_the_nearest_Mo_site_A": 0.27, "Bader_charge_e": 1.54}, "emptiest_Mo_site_before_it_was_emptied": {"height_A": -1.21, "neighbours_A": {"Mo": [2.66, 2.69, 2.71, 2.73, 2.75, 2.75, 3.12, 3.15, 3.15, 3.23], "Ta": [2.75, 2.99, 3.14]}, "next_atom_beyond_those_A": 4.01, "Voronoi_volume_A3": 16.2}, "nearest_atom_to_that_site_now_A": 2.42, "Mg_to_that_A": 2.42, "over_the_lowest_form_eV": {"r²SCAN": 0.0}}, {"form": "B", "Mg": {"height_A": -1.19, "neighbours_A": {"Mo": [2.73, 2.76, 2.83, 2.85, 2.99, 2.99, 3.06, 3.25, 3.42], "Ta": [2.78, 2.89, 3.34, 3.52]}, "next_atom_beyond_those_A": 3.96, "Voronoi_volume_A3": 19.3, "from_the_nearest_Mo_site_A": 0.17, "Bader_charge_e": 1.54}, "emptiest_Mo_site_before_it_was_emptied": {"height_A": -1.23, "neighbours_A": {"Mo": [2.67, 2.69, 2.69, 2.72, 2.74, 2.76, 3.13, 3.14, 3.19, 3.22], "Ta": [2.76, 3.04, 3.13]}, "next_atom_beyond_those_A": 3.89, "Voronoi_volume_A3": 16.3}, "nearest_atom_to_that_site_now_A": 2.52, "Mg_to_that_A": 2.52, "over_the_lowest_form_eV": {"r²SCAN": 0.04}}, {"form": "C", "Mg": {"height_A": -1.19, "neighbours_A": {"Mo": [2.71, 2.76, 2.82, 2.86, 2.98, 2.98, 3.07, 3.26, 3.34], "Ta": [2.76, 2.94, 3.18]}, "next_atom_beyond_those_A": 3.71, "Voronoi_volume_A3": 19.1, "from_the_nearest_Mo_site_A": 0.35, "Bader_charge_e": 1.54}, "emptiest_Mo_site_before_it_was_emptied": {"height_A": -1.18, "neighbours_A": {"Mo": [2.67, 2.71, 2.74, 2.74, 2.75, 2.77, 3.11, 3.12, 3.18, 3.19], "Ta": [2.73, 2.89, 3.21]}, "next_atom_beyond_those_A": 3.79, "Voronoi_volume_A3": 16.2}, "nearest_atom_to_that_site_now_A": 2.36, "Mg_to_that_A": 2.36, "over_the_lowest_form_eV": {"r²SCAN": 0.07}}, {"form": "D", "Mg": {"height_A": -1.19, "neighbours_A": {"Mo": [2.69, 2.75, 2.8, 2.81, 2.89, 2.9, 3.03, 3.04, 3.19], "Ta": [2.8, 2.97, 3.05]}, "next_atom_beyond_those_A": 3.86, "Voronoi_volume_A3": 17.3, "from_the_nearest_Mo_site_A": 0.31, "Bader_charge_e": 1.53}, "emptiest_Mo_site_before_it_was_emptied": {"height_A": -1.21, "neighbours_A": {"Mo": [2.7, 2.71, 2.72, 2.72, 2.76, 2.77, 3.14, 3.15, 3.19, 3.2], "Ta": [2.81, 2.88, 3.3]}, "next_atom_beyond_those_A": 3.65, "Voronoi_volume_A3": 16.5}, "nearest_atom_to_that_site_now_A": 2.26, "Mg_to_that_A": 3.46, "over_the_lowest_form_eV": {"r²SCAN": 0.53}}, {"form": "E", "Mg": {"height_A": -3.42, "neighbours_A": {"Mo": [2.75, 2.75, 2.75, 2.8, 2.81, 2.84, 2.93, 3.02, 3.03, 3.05, 3.17, 3.22, 3.22]}, "next_atom_beyond_those_A": 4.25, "Voronoi_volume_A3": 18.1, "from_the_nearest_Mo_site_A": 0.22, "Bader_charge_e": 1.55}, "emptiest_Mo_site_before_it_was_emptied": {"height_A": -3.4, "neighbours_A": {"Mo": [2.66, 2.72, 2.72, 2.73, 2.73, 2.74, 2.75, 2.78, 3.13, 3.14, 3.15, 3.15, 3.16, 3.16]}, "next_atom_beyond_those_A": 4.37, "Voronoi_volume_A3": 15.6}, "nearest_atom_to_that_site_now_A": 2.51, "Mg_to_that_A": 2.51, "over_the_lowest_form_eV": {"r²SCAN": 0.57}}, {"form": "F", "Mg": {"height_A": -3.42, "neighbours_A": {"Mo": [2.74, 2.75, 2.76, 2.78, 2.8, 2.82, 2.95, 2.97, 3.02, 3.03, 3.22, 3.22, 3.24]}, "next_atom_beyond_those_A": 4.27, "Voronoi_volume_A3": 18.0, "from_the_nearest_Mo_site_A": 0.16, "Bader_charge_e": 1.55}, "emptiest_Mo_site_before_it_was_emptied": {"height_A": -3.41, "neighbours_A": {"Mo": [2.67, 2.72, 2.73, 2.73, 2.73, 2.74, 2.74, 2.77, 3.13, 3.14, 3.15, 3.15, 3.15, 3.17]}, "next_atom_beyond_those_A": 4.37, "Voronoi_volume_A3": 15.6}, "nearest_atom_to_that_site_now_A": 2.57, "Mg_to_that_A": 2.57, "over_the_lowest_form_eV": {"r²SCAN": 0.57}}, {"form": "G", "Mg": {"height_A": -1.35, "neighbours_A": {"Mo": [2.75, 2.76, 2.81, 2.81, 2.86, 2.92, 3.02, 3.02, 3.13], "Ta": [2.9, 2.99]}, "next_atom_beyond_those_A": 3.47, "Voronoi_volume_A3": 18.6, "from_the_nearest_Mo_site_A": 0.24, "Bader_charge_e": 1.54}, "emptiest_Mo_site_before_it_was_emptied": {"height_A": -3.37, "neighbours_A": {"Mo": [2.71, 2.72, 2.72, 2.72, 2.73, 2.74, 2.75, 2.75, 3.13, 3.14, 3.17, 3.17, 3.19, 3.19]}, "next_atom_beyond_those_A": 4.39, "Voronoi_volume_A3": 15.7}, "nearest_atom_to_that_site_now_A": 2.48, "Mg_to_that_A": 2.48, "over_the_lowest_form_eV": {"r²SCAN": 0.69}}, {"form": "H", "Mg": {"height_A": -3.4, "neighbours_A": {"Mo": [2.74, 2.75, 2.77, 2.78, 2.79, 2.81, 2.93, 3.02, 3.02, 3.06, 3.19, 3.22, 3.27]}, "next_atom_beyond_those_A": 4.31, "Voronoi_volume_A3": 18.0, "from_the_nearest_Mo_site_A": 0.12, "Bader_charge_e": 1.55}, "emptiest_Mo_site_before_it_was_emptied": {"height_A": -3.37, "neighbours_A": {"Mo": [2.69, 2.72, 2.73, 2.73, 2.73, 2.74, 2.74, 2.75, 3.13, 3.14, 3.17, 3.17, 3.18, 3.18]}, "next_atom_beyond_those_A": 4.4, "Voronoi_volume_A3": 15.7}, "nearest_atom_to_that_site_now_A": 2.62, "Mg_to_that_A": 2.62, "over_the_lowest_form_eV": {"r²SCAN": 0.83}}, {"form": "I", "Mg": {"height_A": -3.4, "neighbours_A": {"Mo": [2.72, 2.74, 2.76, 2.81, 2.81, 2.82, 2.93, 3.03, 3.05, 3.05, 3.18, 3.21, 3.22]}, "next_atom_beyond_those_A": 4.27, "Voronoi_volume_A3": 18.0, "from_the_nearest_Mo_site_A": 0.18, "Bader_charge_e": 1.55}, "emptiest_Mo_site_before_it_was_emptied": {"height_A": -3.37, "neighbours_A": {"Mo": [2.71, 2.72, 2.72, 2.72, 2.73, 2.74, 2.75, 2.75, 3.13, 3.14, 3.17, 3.17, 3.19, 3.19]}, "next_atom_beyond_those_A": 4.39, "Voronoi_volume_A3": 15.7}, "nearest_atom_to_that_site_now_A": 2.55, "Mg_to_that_A": 2.55, "over_the_lowest_form_eV": {"r²SCAN": 0.84}}, {"form": "J", "Mg": {"height_A": -1.2, "neighbours_A": {"Mo": [2.77, 2.78, 2.79, 2.79, 2.84, 2.85, 3.02, 3.02, 3.11, 3.11], "Ta": [2.83, 2.85, 3.35, 3.51]}, "next_atom_beyond_those_A": 3.94, "Voronoi_volume_A3": 16.8, "from_the_nearest_Mo_site_A": 0.06, "Bader_charge_e": 1.56}, "emptiest_Mo_site_before_it_was_emptied": {"height_A": -3.38, "neighbours_A": {"Mo": [2.7, 2.72, 2.72, 2.73, 2.74, 2.74, 2.74, 2.75, 3.13, 3.13, 3.17, 3.17, 3.18, 3.19]}, "next_atom_beyond_those_A": 4.37, "Voronoi_volume_A3": 15.7}, "nearest_atom_to_that_site_now_A": 2.63, "Mg_to_that_A": 4.42, "over_the_lowest_form_eV": {"r²SCAN": 1.12}}], "lowest_form_over_the_lowest_state_of_Mg_here_eV": {"r²SCAN": 2.71, "PBEsol": 2.64, "RPBE": 2.44}, "main_hops": [{"hop": 1, "between_forms": ["E", "F"], "atoms_that_move_A": [["Mg", 2.35]], "Mg_at_the_top": {"height_A": -3.42, "neighbours_A": {"Mo": [2.67, 2.7, 2.7, 2.7, 2.71, 2.71]}, "next_atom_beyond_those_A": 3.35, "Voronoi_volume_A3": 19.8, "Bader_charge_e": 1.54}, "top_over_its_two_ends_eV": {"r²SCAN": [0.66, 0.66]}, "top_over_the_lowest_form_eV": {"r²SCAN": 1.23}}, {"hop": 2, "between_forms": ["H", "I"], "atoms_that_move_A": [["Mg", 2.44]], "Mg_at_the_top": {"height_A": -3.4, "neighbours_A": {"Mo": [2.68, 2.69, 2.7, 2.71, 2.71, 2.71]}, "next_atom_beyond_those_A": 3.35, "Voronoi_volume_A3": 19.8, "Bader_charge_e": 1.53}, "top_over_its_two_ends_eV": {"r²SCAN": [0.7, 0.69]}, "top_over_the_lowest_form_eV": {"r²SCAN": 1.53}}, {"hop": 3, "between_forms": ["F", "one that isn't listed"], "atoms_that_move_A": [["Mo", 2.7]], "Mo_at_the_top": {"height_A": -2.14, "neighbours_A": {"Mo": [2.58, 2.62, 2.69, 2.72, 2.76], "Mg": [2.73]}, "next_atom_beyond_those_A": 3.17, "Voronoi_volume_A3": 19.5, "Bader_charge_e": -0.06}, "top_over_the_lowest_form_eV": {"r²SCAN": 1.66}}, {"hop": 4, "between_forms": ["one that isn't listed", "one that isn't listed"], "atoms_that_move_A": [["Mo", 2.79]], "Mo_at_the_top": {"height_A": -2.17, "neighbours_A": {"Mo": [2.57, 2.62, 2.67, 2.72, 2.77], "Mg": [2.74]}, "next_atom_beyond_those_A": 3.17, "Voronoi_volume_A3": 19.5, "Bader_charge_e": -0.05}, "top_over_the_lowest_form_eV": {"r²SCAN": 1.66}}, {"hop": 5, "between_forms": ["one that isn't listed", "one that isn't listed"], "atoms_that_move_A": [["Mo", 2.77]], "Mo_at_the_top": {"height_A": -2.01, "neighbours_A": {"Mo": [2.57, 2.58, 2.68, 2.69, 2.83, 3.1, 3.18], "Mg": [2.75], "Ta": [3.25]}, "next_atom_beyond_those_A": 3.6, "Voronoi_volume_A3": 19.2, "Bader_charge_e": -0.09}, "top_over_the_lowest_form_eV": {"r²SCAN": 1.7}}, {"hop": 6, "between_forms": ["D", "B"], "atoms_that_move_A": [["Mo", 2.74]], "Mo_at_the_top": {"height_A": -1.16, "neighbours_A": {"Ta": [2.54, 3.19], "Mo": [2.58, 2.64, 2.88, 3.06], "Mg": [2.63]}, "next_atom_beyond_those_A": 3.21, "Voronoi_volume_A3": 19.3, "Bader_charge_e": -0.24}, "top": "A saddle that converged only to 0.15 eV/Å.", "top_over_its_two_ends_eV": {"r²SCAN": [1.21, 1.71]}, "top_over_the_lowest_form_eV": {"r²SCAN": 1.74}}, {"hop": 7, "between_forms": ["H", "one that isn't listed"], "atoms_that_move_A": [["Mo", 2.64]], "Mo_at_the_top": {"height_A": -2.24, "neighbours_A": {"Mo": [2.64, 2.64, 2.68, 2.68, 2.71], "Mg": [2.71]}, "next_atom_beyond_those_A": 3.31, "Voronoi_volume_A3": 19.5, "Bader_charge_e": -0.07}, "top_over_the_lowest_form_eV": {"r²SCAN": 2.15}}, {"hop": 8, "between_forms": ["J", "G"], "atoms_that_move_A": [["Mo", 2.64]], "Mo_at_the_top": {"height_A": -3.4, "neighbours_A": {"Mo": [2.63, 2.63, 2.65, 2.7, 2.73, 2.74]}, "next_atom_beyond_those_A": 3.1, "Voronoi_volume_A3": 19.0, "Bader_charge_e": 0.02}, "top_over_its_two_ends_eV": {"r²SCAN": [1.04, 1.48]}, "top_over_the_lowest_form_eV": {"r²SCAN": 2.17}}], "lowest_route_along_[-111]": {"hops_in_a_repeat": 32, "repeat_A": {"[-111]": 13.64, "[1-12]": 7.72}, "highest_hop": 8, "migration_barrier_eV": {"r²SCAN": 2.17, "PBEsol": 2.05, "RPBE": 1.93}}, "lowest_route_along_[1-12]": {"hops_in_a_repeat": 32, "repeat_A": {"[-111]": 0.0, "[1-12]": 7.72}, "highest_hop": 6, "migration_barrier_eV": {"r²SCAN": 1.74, "PBEsol": 1.75, "RPBE": 1.67}}}, {"defect": "Mg as an interstitial, or on a site beside an interstitial Mo atom", "not_calculated": "The learned potential put this defect's forms, and any routes that it found, over 1 eV above another's."}], "result": {"in the perfect crystal": {"carried_in_r²SCAN_by": "Mg in place of Mo, with one Mo vacancy", "activation_energy_eV": {"r²SCAN": 4.32, "PBEsol": 4.15, "RPBE": 3.87}}, "along [-111]": {"carried_in_r²SCAN_by": "Mg in place of Mo, with one Mo vacancy", "activation_energy_eV": {"r²SCAN": 4.88, "PBEsol": 4.7, "RPBE": 4.37}}, "along [1-12]": {"carried_in_r²SCAN_by": "Mg in place of Mo, with one Mo vacancy", "activation_energy_eV": {"r²SCAN": 4.45, "PBEsol": 4.39, "RPBE": 4.11}}, "segregation_energy_eV_negative_if_bound": {"r²SCAN": -0.08, "PBEsol": -0.02, "RPBE": -0.04}, "easiest_top_over_the_lowest_state_in_the_perfect_crystal_eV": {"r²SCAN": 4.37, "PBEsol": 4.37, "RPBE": 4.07}, "easiest_direction_less_the_perfect_crystal_eV": {"r²SCAN": 0.14, "PBEsol": 0.24, "RPBE": 0.25}, "agreement": "The methods agree on the sign. In r²SCAN, PBEsol and RPBE the activation energy is higher along the interface. They span 0.11 eV, or 44% of the largest.", "with_the_segregation_energy_counted": {"about": "That difference plus the segregation energy is the change in the activation energy of the flux of Mg, while it's dilute and in equilibrium with the perfect crystal. A strongly bound one soon fills its sites, and then gains less.", "easiest_direction_less_the_perfect_crystal_eV": {"r²SCAN": 0.05, "PBEsol": 0.22, "RPBE": 0.21}, "agreement": "In PBEsol and RPBE that flux has a higher activation energy along the interface. In r²SCAN the difference is within 0.05 eV of zero. They span 0.17 eV, or 77% of the largest."}, "log10_rates": {"about": "The common logarithm of (kT/h) exp(−E/kT), per second, with that activation energy as E. The prefactor is assumed, and entropies and correlation are left out, so it may be off by a few powers of ten.", "at_100_C": {"easiest direction": {"r²SCAN": -47.2, "PBEsol": -46.4, "RPBE": -42.6, "spread": 4.6}, "perfect crystal": {"r²SCAN": -45.5, "PBEsol": -43.2, "RPBE": -39.4, "spread": 6.1}}, "at_400_C": {"easiest direction": {"r²SCAN": -20.2, "PBEsol": -19.7, "RPBE": -17.6, "spread": 2.6}, "perfect crystal": {"r²SCAN": -19.2, "PBEsol": -17.9, "RPBE": -15.8, "spread": 3.4}}}}, "structures": {"of": "Mg in place of Mo, with one Mo vacancy, at the interface, relaxed in r²SCAN", "cell_A": [[0.0, 7.7175, 0.0], [-13.6428, 0.0, 0.0], [-0.8689, -1.413, 24.5561]], "interface_at_z_A": 12.28, "symbols": "N N N N N N N N N N N N N N Ta Ta Ta Ta Ta Ta Ta Ta Ta Ta Ta Ta Ta Ta Mo Mo Mo Mo Mo Mo Mo Mo Mo Mo Mo Mo Mo Mo Mo Ta Ta Ta Ta Ta Ta Ta Ta Ta Ta Ta Ta Ta Ta N N N N N N N N N N N N N N Ta Ta Ta Ta Ta Ta Ta Ta Ta Ta Ta Ta Ta Ta N N N N N N N N N N N N N N Ta Ta Ta Ta Ta Ta Ta Ta Ta Ta Ta Ta Ta Ta Mo Mo Mo Mo Mo Mo Mo Mo Mo Mo Mo Mo Mo Mo Mo Mo Mo Mo Mo Mo Mo Mo Mo Mo Mo Mo Mo Mo Mo Mo Mo Mo Mo Mo Mo Mo Mo Mo Mo Mo Mo Mo Mo Mo Mo Mo Mo Mo Mo Mo Mo Mo Mo Mo Mo Mo Mo Mo Mo Mo Mo Mo Mo Mo Mo Mo Mo Mo Mo Mo Mo Mo Mo Mg", "lowest_form_A": [[12.66, -4.96, 20.65], [9.75, -4.38, 20.65], [6.84, -3.89, 20.66], [3.92, -3.42, 20.68], [0.98, -2.83, 20.67], [11.69, -2.18, 20.65], [8.79, -1.64, 20.65], [5.87, -8.88, 20.66], [2.94, -8.38, 20.68], [0.0, -7.75, 20.65], [10.72, -7.13, 20.65], [7.82, -6.62, 20.65], [4.9, -6.15, 20.67], [1.96, -5.61, 20.68], [12.35, -6.58, 22.11], [9.42, -5.96, 22.14], [6.52, -5.57, 22.13], [3.61, -5.16, 22.14], [0.66, -4.51, 22.12], [11.37, -3.78, 22.12], [8.45, -3.24, 22.14], [5.56, -2.87, 22.14], [2.63, -2.4, 22.14], [-0.32, -1.69, 22.12], [10.4, -8.71, 22.13], [7.48, -8.26, 22.13], [4.59, -7.88, 22.14], [1.64, -7.33, 22.13], [1.03, -1.68, 24.53], [0.11, -6.86, 24.51], [-0.8, -4.3, 24.51], [3.75, -1.59, 24.49], [2.85, -6.74, 24.52], [1.95, -4.21, 24.54], [6.5, -1.71, 24.45], [5.58, -6.8, 24.46], [4.66, -4.19, 24.46], [9.23, -1.82, 24.5], [8.32, -6.94, 24.47], [7.41, -4.33, 24.46], [11.92, -1.76, 24.55], [11.88, -5.52, 0.0], [10.12, -4.39, 24.54], [12.36, -6.62, 13.47], [9.42, -5.95, 13.45], [6.5, -5.53, 13.46], [3.6, -5.12, 13.45], [0.69, -4.52, 13.42], [11.37, -3.81, 13.47], [8.44, -3.21, 13.45], [5.54, -2.84, 13.46], [2.64, -2.37, 13.47], [-0.32, -1.75, 13.48], [10.38, -1.0, 13.46], [7.47, -8.22, 13.46], [4.58, -7.85, 13.45], [1.64, -7.32, 13.45], [12.68, -4.97, 14.92], [9.75, -4.37, 14.94], [6.84, -3.88, 14.94], [3.93, -3.4, 14.93], [0.98, -2.84, 14.93], [11.7, -2.19, 14.94], [8.78, -1.63, 14.94], [5.87, -1.15, 14.94], [2.95, -8.37, 14.92], [0.0, -7.76, 14.92], [10.72, -7.14, 14.93], [7.81, -6.6, 14.94], [4.89, -6.13, 14.93], [1.96, -5.62, 14.91], [12.35, -6.63, 16.35], [9.43, -6.06, 16.35], [6.51, -5.54, 16.35], [3.58, -5.03, 16.35], [0.66, -4.46, 16.34], [11.38, -3.86, 16.35], [8.46, -3.31, 16.35], [5.53, -2.8, 16.35], [2.61, -2.28, 16.35], [-0.31, -1.69, 16.35], [10.4, -1.1, 16.35], [7.48, -8.28, 16.35], [4.56, -7.78, 16.35], [1.64, -7.24, 16.34], [12.68, -4.98, 17.79], [9.76, -4.41, 17.79], [6.84, -3.89, 17.8], [3.91, -3.37, 17.8], [0.99, -2.81, 17.79], [11.7, -2.21, 17.79], [8.78, -1.66, 17.8], [5.86, -1.15, 17.8], [2.94, -8.34, 17.8], [0.01, -7.76, 17.79], [10.73, -7.17, 17.79], [7.81, -6.63, 17.8], [4.88, -6.12, 17.8], [1.96, -5.58, 17.79], [12.35, -6.63, 19.23], [9.43, -6.06, 19.24], [6.51, -5.55, 19.24], [3.58, -5.04, 19.24], [0.66, -4.46, 19.24], [11.38, -3.86, 19.23], [8.46, -3.31, 19.24], [5.53, -2.81, 19.24], [2.61, -2.28, 19.24], [-0.32, -1.69, 19.24], [10.4, -8.82, 19.24], [7.48, -8.29, 19.24], [4.56, -7.79, 19.24], [1.64, -7.23, 19.24], [0.99, -1.58, 2.22], [0.08, -6.74, 2.22], [12.82, -4.18, 2.21], [3.72, -1.56, 2.17], [2.8, -6.71, 2.19], [1.89, -4.14, 2.2], [6.44, -1.57, 2.14], [5.54, -6.71, 2.15], [4.63, -4.13, 2.16], [9.16, -1.6, 2.16], [8.26, -6.74, 2.14], [7.35, -4.16, 2.14], [11.9, -1.61, 2.19], [10.98, -6.76, 2.18], [10.07, -4.18, 2.17], [0.07, -2.88, 4.42], [12.8, -0.3, 4.41], [11.89, -5.46, 4.41], [2.81, -2.87, 4.42], [1.9, -0.3, 4.42], [0.99, -5.45, 4.42], [5.53, -2.86, 4.4], [4.62, -0.29, 4.41], [3.72, -5.44, 4.4], [8.25, -2.88, 4.39], [7.34, -0.3, 4.39], [6.44, -5.44, 4.39], [10.98, -2.89, 4.4], [10.06, -0.32, 4.39], [9.16, -5.46, 4.39], [12.81, -4.17, 6.62], [11.89, -1.58, 6.62], [10.98, -6.74, 6.64], [1.91, -4.17, 6.64], [0.99, -1.59, 6.63], [0.08, -6.73, 6.64], [4.62, -4.16, 6.66], [3.71, -1.6, 6.67], [2.8, -6.73, 6.66], [7.34, -4.17, 6.64], [6.43, -1.59, 6.65], [5.52, -6.73, 6.66], [10.06, -4.17, 6.63], [9.15, -1.6, 6.63], [8.25, -6.74, 6.64], [11.9, -5.48, 8.82], [10.98, -2.91, 8.83], [10.07, -8.06, 8.84], [0.97, -5.42, 8.89], [0.05, -2.9, 8.78], [12.83, -8.05, 8.85], [3.69, -5.4, 8.92], [2.79, -2.84, 8.89], [1.92, -7.98, 8.85], [6.43, -5.45, 8.9], [5.52, -2.88, 8.9], [4.63, -7.99, 8.9], [9.16, -5.48, 8.86], [8.24, -2.9, 8.87], [7.34, -8.04, 8.89], [10.97, -6.8, 11.03], [10.09, -4.27, 11.03], [9.18, -1.71, 11.06], [0.08, -6.68, 11.06], [12.8, -4.17, 11.09], [11.86, -1.61, 11.08], [2.79, -6.58, 11.09], [5.53, -6.7, 11.13], [4.57, -4.09, 11.13], [3.77, -1.49, 11.11], [8.27, -6.84, 11.1], [7.35, -4.24, 11.12], [6.45, -1.62, 11.13], [1.07, -1.78, 11.09]], "top_of_the_easiest_route_A": [[12.66, -4.96, 20.65], [9.75, -4.38, 20.65], [6.84, -3.89, 20.66], [3.92, -3.42, 20.68], [0.98, -2.83, 20.67], [11.69, -2.18, 20.65], [8.79, -1.64, 20.65], [5.87, -8.88, 20.66], [2.94, -8.38, 20.68], [0.0, -7.75, 20.65], [10.72, -7.13, 20.65], [7.82, -6.62, 20.65], [4.9, -6.15, 20.67], [1.96, -5.61, 20.68], [12.35, -6.58, 22.11], [9.42, -5.96, 22.14], [6.52, -5.57, 22.13], [3.61, -5.16, 22.14], [0.66, -4.51, 22.12], [11.37, -3.78, 22.12], [8.45, -3.24, 22.14], [5.56, -2.87, 22.14], [2.63, -2.4, 22.14], [-0.32, -1.69, 22.12], [10.4, -8.71, 22.13], [7.48, -8.26, 22.13], [4.59, -7.88, 22.14], [1.64, -7.33, 22.13], [1.03, -1.68, 24.53], [0.11, -6.86, 24.51], [-0.8, -4.3, 24.51], [3.75, -1.59, 24.49], [2.85, -6.74, 24.52], [1.95, -4.21, 24.54], [6.5, -1.71, 24.45], [5.58, -6.8, 24.46], [4.66, -4.19, 24.46], [9.23, -1.82, 24.5], [8.32, -6.94, 24.47], [7.41, -4.33, 24.46], [11.92, -1.76, 24.55], [11.88, -5.52, 0.0], [10.12, -4.39, 24.54], [12.36, -6.74, 13.48], [9.43, -6.01, 13.45], [6.52, -5.52, 13.44], [3.61, -5.14, 13.44], [0.7, -4.58, 13.48], [11.41, -3.94, 13.48], [8.48, -3.25, 13.44], [5.56, -2.82, 13.45], [2.63, -2.4, 13.44], [-0.28, -1.81, 13.53], [10.45, -1.1, 13.4], [7.5, -8.24, 13.44], [4.57, -7.85, 13.44], [1.65, -7.37, 13.44], [12.69, -5.04, 14.95], [9.76, -4.42, 14.93], [6.85, -3.89, 14.93], [3.93, -3.41, 14.92], [1.02, -2.89, 14.94], [11.71, -2.26, 14.94], [8.8, -1.66, 14.91], [5.88, -1.16, 14.92], [2.95, -8.38, 14.92], [0.02, -7.82, 14.94], [10.73, -7.2, 14.92], [7.82, -6.63, 14.93], [4.9, -6.14, 14.92], [1.98, -5.64, 14.91], [12.36, -6.68, 16.35], [9.44, -6.09, 16.34], [6.52, -5.56, 16.34], [3.6, -5.05, 16.34], [0.67, -4.5, 16.36], [11.38, -3.91, 16.36], [8.46, -3.33, 16.34], [5.54, -2.82, 16.34], [2.62, -2.3, 16.35], [-0.3, -1.73, 16.37], [10.41, -1.14, 16.34], [7.49, -8.3, 16.34], [4.57, -7.79, 16.35], [1.65, -7.26, 16.35], [12.69, -5.01, 17.8], [9.76, -4.43, 17.79], [6.84, -3.9, 17.79], [3.92, -3.39, 17.8], [1.0, -2.83, 17.8], [11.71, -2.24, 17.79], [8.79, -1.68, 17.79], [5.87, -1.16, 17.79], [2.95, -8.35, 17.8], [0.02, -7.78, 17.8], [10.73, -7.19, 17.79], [7.82, -6.65, 17.79], [4.89, -6.13, 17.79], [1.97, -5.6, 17.8], [12.35, -6.64, 19.23], [9.43, -6.07, 19.23], [6.51, -5.56, 19.24], [3.59, -5.05, 19.24], [0.66, -4.47, 19.24], [11.38, -3.88, 19.23], [8.46, -3.32, 19.24], [5.54, -2.82, 19.24], [2.62, -2.29, 19.24], [-0.31, -1.7, 19.24], [10.4, -8.83, 19.23], [7.48, -8.3, 19.23], [4.56, -7.79, 19.24], [1.64, -7.24, 19.24], [0.98, -1.55, 2.22], [0.08, -6.71, 2.22], [12.82, -4.15, 2.2], [3.72, -1.54, 2.18], [2.8, -6.68, 2.19], [1.9, -4.11, 2.2], [6.44, -1.55, 2.14], [5.54, -6.69, 2.15], [4.63, -4.11, 2.16], [9.16, -1.58, 2.15], [8.25, -6.71, 2.14], [7.35, -4.13, 2.13], [11.9, -1.58, 2.19], [10.98, -6.73, 2.18], [10.07, -4.16, 2.17], [0.08, -2.82, 4.41], [12.8, -0.25, 4.41], [11.88, -5.4, 4.4], [2.82, -2.81, 4.41], [1.91, -0.24, 4.42], [1.0, -5.39, 4.42], [5.53, -2.82, 4.4], [4.63, -0.24, 4.41], [3.72, -5.38, 4.41], [8.24, -2.84, 4.39], [7.34, -0.25, 4.39], [6.43, -5.39, 4.4], [10.97, -2.83, 4.4], [10.06, -0.27, 4.39], [9.15, -5.41, 4.39], [12.8, -4.08, 6.6], [11.89, -1.52, 6.61], [10.98, -6.65, 6.61], [1.9, -4.08, 6.63], [0.99, -1.5, 6.63], [0.08, -6.64, 6.6], [4.61, -4.09, 6.67], [3.71, -1.51, 6.66], [2.81, -6.66, 6.66], [7.34, -4.1, 6.65], [6.44, -1.53, 6.65], [5.53, -6.67, 6.67], [10.07, -4.09, 6.63], [9.15, -1.52, 6.62], [8.25, -6.68, 6.64], [11.91, -5.34, 8.82], [10.99, -2.8, 8.83], [10.09, -7.99, 8.84], [1.0, -5.24, 8.81], [0.06, -2.73, 8.79], [12.81, -7.87, 8.82], [3.71, -5.33, 8.91], [2.78, -2.72, 8.91], [1.85, -7.85, 8.9], [6.43, -5.39, 8.91], [5.52, -2.8, 8.92], [4.61, -7.93, 8.92], [9.17, -5.42, 8.85], [8.26, -2.84, 8.87], [7.34, -7.98, 8.88], [10.99, -6.88, 11.02], [10.08, -4.24, 11.03], [9.21, -1.7, 11.0], [12.74, -3.54, 11.12], [2.77, -6.53, 11.09], [1.84, -3.83, 11.08], [-0.05, -1.04, 11.12], [5.52, -6.68, 11.14], [4.59, -4.03, 11.14], [3.62, -1.4, 11.12], [8.29, -6.82, 11.08], [7.37, -4.21, 11.11], [6.46, -1.59, 11.12], [0.05, -6.13, 11.11]]}, "run_times": ["search for forms and paths on the learned potential PET-MAD, 18 runs (127 to 188 atoms): 1 to 3,639 s each on 8 vCPUs (AMD EPYC, AMD EPYC 9755, Intel Xeon).", "search for forms and paths on the learned potential PET-MAD, 2 runs (187 to 189 atoms): 6,986 to 14,970 s each on 16 vCPUs (AMD EPYC 9755).", "force constants on the learned potential PET-MAD, from which DFT's optimiser starts, 33 runs (187 to 188 atoms): 55 to 509 s each on 8 vCPUs (AMD EPYC 9755).", "r²SCAN relaxations of forms, paths and saddles in the DFT code, 35 runs (187 to 188 atoms): 19 to 230 s each on one H100.", "r²SCAN single point, with a search for lower electronic states, in the DFT code, 26 runs (127 to 188 atoms): 34 to 75 s each on one H100.", "PBEsol stresses of the perfect crystal, for its lattice, in the DFT code (1 atoms): 5 s on 16 vCPUs (AMD EPYC).", "PBEsol single point, with a search for lower electronic states, in the DFT code, 11 runs (127 to 188 atoms): 28 to 47 s each on one H100.", "RPBE stresses of the perfect crystal, for its lattice, in the DFT code (1 atoms): 4 s on 16 vCPUs (AMD EPYC).", "RPBE single point, with a search for lower electronic states, in the DFT code, 11 runs (127 to 188 atoms): 19 to 37 s each on one H100.", "r²SCAN single point, with a search for lower electronic states, in the DFT code (188 atoms): 62 s on one H200.", "PBEsol single point, with a search for lower electronic states, in the DFT code (188 atoms): 27 s on one H200.", "RPBE single point, with a search for lower electronic states, in the DFT code (188 atoms): 40 s on one H200.", "r²SCAN relaxations of forms, paths and saddles in the DFT code, 5 runs (127 to 128 atoms): 458 to 2,305 s each on 8 vCPUs (AMD EPYC 9755).", "r²SCAN single point, with a search for lower electronic states, in the DFT code (128 atoms): 387 s on 16 vCPUs (AMD EPYC).", "PBEsol single point, with a search for lower electronic states, in the DFT code (128 atoms): 217 s on 16 vCPUs (AMD EPYC).", "RPBE single point, with a search for lower electronic states, in the DFT code (128 atoms): 160 s on 16 vCPUs (AMD EPYC)."]}